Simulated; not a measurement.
{"series": "The coherent twin boundary on (1 1 1) in zinc-blende GaAs, by free carriers", "what_changes": "the free carriers", "about": "These values are gathered from the members' own records, and the series may have further members that aren't given here. A pair of members is compared in the methods that have both. The methods disagree on it if two put it in opposite orders, each by more than any stated margin, and it's otherwise too close to tell if one is within that margin. Signs are counted likewise. A percentage is null where the mean size is within the margin. Agreement between methods doesn't show that they're right.", "quantities": [{"quantity": "the fault's energy, in mJ/m²", "methods_and_checks": [{"for": ["10×10²⁰ free electrons per cm³", "2×10²⁰ free electrons per cm³", "2×10²⁰ free holes per cm³", "10×10²⁰ free holes per cm³"], "about": "r²SCAN relaxed a member in the DFT code, with plane waves and PAW, and any other functional is a single point on that structure, scaled to its own volume but for HSE06 and TASK. The carriers have a uniform background of opposite charge in place of dopants, in the neutral crystal's lattice. The smearing weakens their binding, and a deep level can draw only on the carriers of this short cell. Against measured intrinsic, I2 and single Shockley faults in 20 semiconductors, the median error was 10% (6 mJ/m²) in r²SCAN, 11% in HSE06, 18% in PBEsol and 29% in LDA. r²SCAN missed by a factor of 1.7 to 4.6 in ZnO, where it was low, and in GaN, InN, BeO, ZnS and ZnSe, where it was high. Other stackings' energies weren't checked. The effect of strain or of carriers hasn't been checked against measurements."}, {"for": ["none"], "about": "r²SCAN relaxed a member in the DFT code, with plane waves and PAW, and any other functional is a single point on that structure, scaled to its own volume but for HSE06 and TASK. Against measured intrinsic, I2 and single Shockley faults in 20 semiconductors, the median error was 10% (6 mJ/m²) in r²SCAN, 11% in HSE06, 18% in PBEsol and 29% in LDA. r²SCAN missed by a factor of 1.7 to 4.6 in ZnO, where it was low, and in GaN, InN, BeO, ZnS and ZnSe, where it was high. Other stackings' energies weren't checked."}], "members": [{"member": "10×10²⁰ free electrons per cm³", "note": "In HSE06 the DFT code warned of excitonic_instability. That is a numerical caution on a cell with little or no gap, and not a finding.", "r2SCAN": 17.8, "HSE06": 14.2, "PBEsol": 16.5, "LDA": 14.6}, {"member": "2×10²⁰ free electrons per cm³", "note": "In HSE06 the DFT code warned of excitonic_instability. That is a numerical caution on a cell with little or no gap, and not a finding.", "r2SCAN": 25.8, "HSE06": 21.8, "PBEsol": 23.5, "LDA": 24.3}, {"member": "none", "r2SCAN": 25.1, "HSE06": 21.4, "PBEsol": 22.6, "LDA": 23.7}, {"member": "2×10²⁰ free holes per cm³", "note": "In HSE06 the DFT code warned of excitonic_instability. That is a numerical caution on a cell with little or no gap, and not a finding.", "r2SCAN": 24.9, "HSE06": 20.5, "PBEsol": 22.4, "LDA": 23.5}, {"member": "10×10²⁰ free holes per cm³", "note": "In HSE06 the DFT code warned of excitonic_instability. That is a numerical caution on a cell with little or no gap, and not a finding.", "r2SCAN": 24.6, "HSE06": 20.0, "PBEsol": 22.1, "LDA": 23.2}], "agreement": {"margin": 2.0, "all methods": {"on_each_member's_sign": {"agree": 5, "disagree": 0}, "on_each_pair's_order": {"agree": 4, "disagree": 0, "too_close_to_tell": 6}}, "HSE06 against r2SCAN": {"on_each_member's_sign": {"agree": 5, "disagree": 0}, "on_each_pair's_order": {"agree": 4, "disagree": 0, "too_close_to_tell": 6}, "mean_difference": -4.06, "mean_absolute_difference_as_percent_of_the_mean_size": 17.2, "mean_absolute_difference_in_changes_between_members_as_percent_of_their_mean_size": 16.4}, "PBEsol against r2SCAN": {"on_each_member's_sign": {"agree": 5, "disagree": 0}, "on_each_pair's_order": {"agree": 4, "disagree": 0, "too_close_to_tell": 6}, "mean_difference": -2.22, "mean_absolute_difference_as_percent_of_the_mean_size": 9.4, "mean_absolute_difference_in_changes_between_members_as_percent_of_their_mean_size": 15.8}, "LDA against r2SCAN": {"on_each_member's_sign": {"agree": 5, "disagree": 0}, "on_each_pair's_order": {"agree": 4, "disagree": 0, "too_close_to_tell": 6}, "mean_difference": -1.78, "mean_absolute_difference_as_percent_of_the_mean_size": 7.5, "mean_absolute_difference_in_changes_between_members_as_percent_of_their_mean_size": 22.4}}}]}